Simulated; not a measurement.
{"formula": "NiO2", "space_group": "P6_3/mmc", "property": "spin–orbit splittings at the band edges", "method": {"name": "r²SCAN with spin–orbit coupling", "program": "dft", "known_error": "In our tests on 11 semiconductors with no atom heavier than tellurium, r²SCAN's split-off energies were typically 5% under the measured ones (in Carrier and Wei, arXiv:cond-mat/0403409), while its gaps are usually too narrow, and its spin splittings have had only one test against measurement (Sakano et al., arXiv:1205.3005)."}, "notes": ["The bands, and so the gap, were made self-consistent with spin–orbit coupling, with no atom moved.", "The crystal has an inversion, which with time reversal keeps every level twofold, so no band's spins are split.", "Coordinates of k are in the reciprocal axes of the conventional cell.", "The remaining notes are on the crystal's structure and ground state.", "In a compound of low-spin Fe, Co or Ni without moments, the gap in r²SCAN+U+rVV10 can be too wide as well as too narrow."], "caution": "The crystal's structure or ground state is in some doubt; see the notes after the results.", "structure": {"cell": {"a": 2.764, "c": 9.644}, "sites": [["Ni", "2a", 0, 0, 0], ["O", "4f", "1/3", "2/3", 0.0982]], "relaxed_in": "r²SCAN+U+rVV10 (U = 2.4 eV on Ni)", "starting_structure": "a calculated one from the Alexandria database"}, "values": {"r²SCAN_gap_without_the_coupling_eV": 1.49, "r²SCAN_gap_with_the_coupling_eV": 1.49, "valence_top_at": "near k = (0.08, 0.06, 0)", "conduction_bottom_at": "near k = (0.27, 0, 0)", "valence_spin_splitting_meV": 0, "valence_spin_splitting_coefficient_α_eV_Å": 0, "conduction_spin_splitting_meV": 0, "conduction_spin_splitting_coefficient_α_eV_Å": 0}, "ground_state": {"method": "r²SCAN+U+rVV10", "program": "dft", "energy_above_hull_meV_per_atom": 174, "magnetic_order": "none"}, "notes_on_the_results": {"notes": ["Without the coupling, neither edge is a threefold level that lies clear of the other bands, so no split-off energy is given.", "The remaining notes are on the crystal's structure and ground state.", "Another structure of this formula, one from the Materials Project in space group R-3m, lies 18 meV per atom below the crystal."]}, "run_times": {"this_property": ["r²SCAN single point, 2 runs (6 atoms): 4 s (192 k-points) and 7 s (784 k-points) on 4 vCPUs (AMD EPYC).", "r²SCAN single point with band energies, 2 runs (6 atoms, 192 k-points): 5 s (bands at 21 k-points) and 7 s (bands at 103 k-points) on 4 vCPUs (AMD EPYC).", "r²SCAN+SOC single point with band energies (6 atoms, 192 k-points, with a search for the band edges over many further k-points): 5 s on 16 vCPUs (AMD EPYC).", "Together these used 2.9 vCPU-minutes."]}}